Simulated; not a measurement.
{"material": "amorphous Zr₈₃Ba₁₇ oxide", "family": "optical oxide films and glasses", "design": {"base": "Zr", "second": "Ba", "second_percent": 17, "third": null, "third_percent": 0, "fourth": null, "fourth_percent": 0}, "nominal_atomic_percent": {"Ba": 6.01, "O": 64.66, "Zr": 29.33}, "method": "One cell of this glass, which learned potentials quenched from the melt and DFT then relaxed. One cell's values scatter about the glass's. Springs kept the hot anions from pairing. So fast a quench leaves more disorder than a real glass has, and the composition may really crystallise or unmix. VASP then calculated the cells in r²SCAN+rVV10 at one k-point, without spin. A cell counts as relaxed if no force is over 0.15 eV/Å. A learned potential proposes how the ions follow a strain or a field, and directions in which it slides are pinned. That can leave one cell's modulus a fifth too high. The moduli are Voigt's averages, an upper bound. Neighbours are counted within 1.32 times the cation's usual distance to its three nearest anions, and their means are over the cations. The mean bond length averages each kind of bond's median. The formation energy is from the elements' crystals and molecules, whose runs had their own cutoff and k-meshes, with no correction. The electrons' responses are plain r²SCAN's. The spectrum is of independent electrons on a finer mesh, with the empty bands raised by HSE06's shift. Tauc's line is fitted where α is 30,000 to 200,000 per cm, and no gap is given where it ends well below the cells' lowest transitions. The index is at 633 nm, from ε∞ in a finite field, with that spectrum's dispersion.", "check_against_measurements": {"summary": "Against measurements on dense films and bulk glasses of oxides and oxynitrides, this method's mean error, and its root-mean-square error in a change, were: density 1% low and 5% (45 cases); Young's modulus 18% low and 21% (29 cases); index 1% high and 3% (34 cases); dielectric constant κ 3% low and 37% (76 cases); Tauc gap 13% low and 23% (31 cases, and 1 with no value). Over amorphous materials of all sorts, they were 1% high and 2% for 50 bond lengths, and 1% high and 13% for 53 coordination numbers. No formation energy or thermal conductivity was compared.", "properties": {"density": {"bar": "met", "least_change_taken_as_resolved": "12%"}, "Young's modulus": {"bar": "missed, with an error in a change of 21% (23% among films), against a bar of 11% and 64% for predicting no change", "least_change_taken_as_resolved": "26%"}, "refractive index": {"bar": "missed, with an error in a change of 4.1% among films, against a bar of 3.5% and 19% for predicting no change", "least_change_taken_as_resolved": "7%"}, "dielectric constant κ": {"bar": "missed, with an error in a change of 37% (45% among films), against a bar of 15% and 90% for predicting no change", "least_change_taken_as_resolved": "57%"}, "Tauc gap": {"bar": "missed, with an error in a change of 23%, against a bar of 9% and 39% for predicting no change", "least_change_taken_as_resolved": "26%"}, "mean bond length": {"bar": "missed, with an error in a change of 2.7% among films, against a bar of 2% and 22% for predicting no change", "least_change_taken_as_resolved": "4%"}, "mean coordination number": {"bar": "missed, with an error in a change of 13% (15% among films), against a bar of 10% and 69% for predicting no change", "least_change_taken_as_resolved": "17%"}}}, "known_limit": "In the comparison with measurements, five of nine films with much La or Zr had a calculated κ of 1.6 to 1.8 times the measured one, though two of LaLuO₃ had a third too little. So a rise in κ that comes from adding either may not be real.", "atoms_in_the_cell": {"Ba": 6, "O": 64, "Zr": 29}, "density_g_per_cm3": 5.27, "youngs_modulus_gpa": 111.549, "mean_coordination": 6.486, "mean_bond_length_angstrom": 2.268, "formation_energy_ev_per_atom": -3.597, "static_dielectric_constant": 21.626, "refractive_index": 2.074, "tauc_gap_ev": 5.229, "bulk_modulus_gpa": 96.539, "shear_modulus_gpa": 42.66, "electronic_dielectric_constant": 4.161, "hse06_gap_between_levels_at_gamma_ev": 4.754, "failures": [], "structure_from_the_learned_potential": {"cubic_cell_side_angstrom": 11.235, "positions_angstrom": {"Ba": [[3.06, 10.098, 3.832], [10.207, 5.073, 7.048], [7.966, 1.217, 7.317], [5.85, 3.261, 9.982], [2.567, 5.892, 5.493], [7.243, 11.034, 0.195]], "O": [[6.781, 5.461, 3.808], [6.3, 0.119, 2.838], [0.996, 3.467, 6.569], [11.118, 9.266, 2.027], [6.875, 10.387, 8.613], [9.701, 10.397, 9.592], [5.849, 2.205, 4.956], [10.107, 7.297, 8.952], [2.333, 6.961, 7.828], [2.63, 1.399, 4.786], [4.78, 8.621, 5.408], [1.787, 6.773, 1.966], [0.655, 9.862, 7.694], [6.598, 3.755, 7.316], [9.556, 9.324, 4.167], [11.097, 4.169, 0.682], [8.738, 10.093, 2.008], [7.912, 6.647, 1.399], [4.077, 9.579, 8.728], [0.194, 7.572, 6.355], [5.208, 5.932, 5.969], [4.535, 1.9, 8.058], [9.16, 9.597, 6.953], [9.812, 4.499, 9.54], [2.221, 2.6, 1.06], [1.969, 1.264, 7.545], [2.77, 5.098, 0.099], [2.768, 2.259, 9.845], [7.834, 5.76, 6.375], [6.718, 10.616, 5.797], [9.645, 1.631, 1.662], [7.07, 5.879, 9.708], [3.561, 3.569, 6.205], [1.836, 7.926, 10.216], [3.984, 3.552, 3.02], [5.556, 8.945, 0.59], [8.901, 3.249, 5.507], [0.002, 1.986, 10.164], [10.519, 1.053, 7.249], [4.257, 4.869, 8.56], [6.664, 7.922, 7.711], [1.741, 10.978, 10.007], [1.542, 4.656, 9.029], [4.569, 7.249, 10.198], [7.366, 3.04, 3.326], [4.257, 0.05, 10.724], [5.46, 5.548, 1.17], [6.136, 2.832, 1.204], [8.001, 8.145, 10.528], [10.409, 6.882, 3.444], [8.279, 4.34, 0.287], [2.603, 9.624, 1.033], [1.126, 0.536, 2.141], [0.162, 2.315, 4.016], [9.437, 4.473, 2.758], [7.233, 8.34, 3.571], [0.468, 10.834, 4.783], [8.162, 1.848, 10.004], [4.058, 11.031, 6.666], [1.62, 4.503, 3.087], [10.526, 6.922, 0.72], [4.091, 6.721, 3.348], [3.721, 0.947, 2.304], [9.036, 0.634, 4.152]], "Zr": [[4.294, 1.737, 6.012], [6.326, 5.833, 7.682], [1.044, 8.168, 0.877], [6.344, 7.168, 0.063], [7.076, 4.078, 5.358], [3.4, 0.302, 8.698], [7.574, 10.362, 4.001], [1.354, 3.557, 10.747], [3.917, 9.178, 10.726], [9.364, 2.631, 3.567], [2.07, 2.416, 3.067], [10.689, 9.359, 5.81], [2.535, 0.623, 0.567], [3.501, 5.289, 2.039], [5.487, 1.968, 2.817], [0.692, 1.579, 5.922], [3.055, 6.112, 9.511], [5.52, 9.556, 7.066], [0.703, 8.001, 8.324], [8.324, 9.019, 8.687], [9.165, 8.066, 2.447], [10.503, 11.059, 2.82], [9.496, 2.775, 11.043], [11.205, 0.226, 8.976], [11.18, 5.455, 2.294], [7.232, 4.619, 1.976], [5.736, 7.127, 4.407], [2.659, 3.308, 7.951], [9.136, 6.06, 10.493]]}}, "structure_relaxed_by_dft": {"cubic_cell_side_angstrom": 11.229, "positions_angstrom": {"Ba": [[3.057, 10.086, 3.803], [10.212, 5.043, 7.064], [7.956, 1.22, 7.311], [5.867, 3.265, 9.972], [2.582, 5.87, 5.492], [7.214, 11.04, 0.202]], "O": [[6.8, 5.474, 3.808], [6.266, 0.111, 2.844], [1.027, 3.453, 6.547], [11.107, 9.275, 2.029], [6.876, 10.377, 8.616], [9.717, 10.383, 9.578], [5.858, 2.208, 4.961], [10.095, 7.277, 8.955], [2.351, 6.977, 7.812], [2.637, 1.397, 4.791], [4.764, 8.599, 5.421], [1.786, 6.774, 1.955], [0.652, 9.856, 7.668], [6.628, 3.748, 7.34], [9.539, 9.339, 4.156], [11.08, 4.198, 0.68], [8.72, 10.101, 2.005], [7.903, 6.633, 1.396], [4.079, 9.553, 8.726], [0.196, 7.555, 6.345], [5.23, 5.896, 5.946], [4.52, 1.909, 8.064], [9.134, 9.55, 6.937], [9.841, 4.474, 9.549], [2.181, 2.627, 1.058], [1.944, 1.25, 7.56], [2.761, 5.097, 0.081], [2.75, 2.249, 9.86], [7.84, 5.767, 6.384], [6.689, 10.625, 5.793], [9.643, 1.631, 1.667], [7.091, 5.879, 9.704], [3.597, 3.564, 6.205], [1.823, 7.917, 10.205], [3.984, 3.551, 3.007], [5.553, 8.943, 0.598], [8.895, 3.254, 5.513], [0.004, 1.977, 10.176], [10.506, 1.048, 7.231], [4.28, 4.887, 8.549], [6.658, 7.913, 7.725], [1.746, 10.948, 9.992], [1.554, 4.656, 8.994], [4.571, 7.254, 10.19], [7.354, 3.052, 3.328], [4.259, 0.054, 10.709], [5.454, 5.532, 1.154], [6.157, 2.801, 1.196], [8.007, 8.158, 10.547], [10.388, 6.892, 3.449], [8.28, 4.326, 0.289], [2.593, 9.62, 1.039], [1.132, 0.55, 2.141], [0.15, 2.299, 4.011], [9.44, 4.469, 2.762], [7.222, 8.344, 3.561], [0.463, 10.83, 4.773], [8.159, 1.842, 9.991], [4.047, 11.022, 6.685], [1.619, 4.505, 3.104], [10.503, 6.933, 0.742], [4.091, 6.711, 3.338], [3.707, 0.965, 2.28], [9.017, 0.641, 4.163]], "Zr": [[4.307, 1.723, 6.013], [6.32, 5.826, 7.688], [1.035, 8.18, 0.872], [6.346, 7.168, 0.06], [7.064, 4.09, 5.363], [3.403, 0.289, 8.697], [7.563, 10.363, 4.003], [1.329, 3.579, 10.724], [3.911, 9.182, 10.729], [9.344, 2.632, 3.58], [2.062, 2.413, 3.065], [10.675, 9.337, 5.798], [2.53, 0.664, 0.546], [3.488, 5.289, 2.024], [5.482, 1.975, 2.815], [0.698, 1.555, 5.908], [3.06, 6.121, 9.496], [5.515, 9.543, 7.075], [0.702, 7.993, 8.309], [8.324, 9.006, 8.695], [9.153, 8.079, 2.432], [10.503, 11.065, 2.826], [9.488, 2.756, 11.056], [11.214, 0.238, 8.962], [11.171, 5.465, 2.303], [7.225, 4.627, 1.972], [5.738, 7.126, 4.395], [2.666, 3.288, 7.937], [9.148, 6.05, 10.497]]}}, "run_times": ["melt and quench on the learned potential PET-MAD-S 1.6 (with VASP's single points, to correct its pressure), 6 runs (99 atoms): 5,586 to 9,269 s each on 4 vCPUs (AMD EPYC).", "r²SCAN+rVV10 relaxation in VASP, 6 runs (99 atoms): 263 to 532 s each on 16 vCPUs (AMD EPYC, Intel Xeon).", "r²SCAN response to a field in VASP, 4 runs (99 atoms): 1,994 to 2,758 s each on 16 vCPUs (AMD EPYC).", "r²SCAN+rVV10 force constants in VASP, 4 runs (99 atoms): 642 to 889 s each on 16 vCPUs (AMD EPYC, Intel Xeon).", "r²SCAN+rVV10 elastic constants in VASP, 6 runs (99 atoms): 854 to 1,767 s each on 16 vCPUs (AMD EPYC, Intel Xeon).", "HSE06 levels in VASP, 4 runs (99 atoms): 313 to 685 s each on 16 vCPUs (AMD EPYC).", "r²SCAN optical spectrum in VASP, 4 runs (99 atoms): 670 to 1,526 s each on 16 vCPUs (AMD EPYC, Intel Xeon)."]}